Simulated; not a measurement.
{"formula": "Zn2SnSiN4", "space_group": "Pmn2_1", "property": "point defect", "of": {"defect": "Li on Zn's site"}, "method": {"name": "r²SCAN supercell at one k-point, searched from several starting structures in PBEsol, corrected for its size, and set against HSE06's band edges", "program": "VASP 6.6.1, with our DFT code for the band edges and the permittivity, and pydefect 0.10.1 for the correction", "known_error": "Twenty-four acceptors' levels were 0.26 eV from measured ones on average, and mostly too deep, and localised holes were up to 0.8 eV too deep; formation energies were 0.5 eV off for Schottky and Frenkel pairs, nearly all in halides, and a like calculation of neutral oxygen vacancies was 0.8 eV off."}, "notes": ["Charges from +1 to −1 were calculated, in a supercell of 64 atoms whose images lie 10.0 Å apart. There, at one mean-value k-point, away from Γ, VASP relaxed nine defect structures with PBEsol, and then, with r²SCAN, the best at each charge that the defect held. A relaxation stops, often at its first step in the second functional, once it is predicted to gain under 4 meV more in the first or 8 meV in the second, and that gain is counted. One that runs out of steps may have up to 50 meV left. The size correction (after Kumagai and Oba) uses a static permittivity of 9.6 to 11.1 by axis.", "The remaining notes are on the crystal's structure and ground state.", "The gap in r²SCAN is typically 20 to 30% too narrow, by our tests."], "caution": "Some of these results are doubtful; see the notes after them.", "structure": {"cell": {"a": 6.348, "b": 5.623, "c": 5.256}, "sites": [["Zn", "4b", 0.2486, 0.1654, 0], ["Sn", "2a", 0, 0.347, 0.5001], ["Si", "2a", 0, 0.6733, 0.0013], ["N", "2a", 0, 0.3771, 0.8934], ["N", "2a", 0, 0.6765, 0.3331], ["N", "4b", 0.2246, 0.8224, 0.8881]], "relaxed_in": "r²SCAN", "starting_structure": "a calculated one from the Alexandria database"}, "values": {"host_band_gap_eV": 2.55, "stable_charges": [0, -1], "further_charges_may_be_stable": true, "transition_levels": [{"charges": "0/-1", "above_valence_band_eV": 0.44, "below_conduction_band_eV": 2.11}], "formation_energy_with_fermi_level_at_valence_band_top_eV": {"+1": 2.68, "0": 2.11, "-1": 2.55}, "formation_energy_with_fermi_level_in_mid_gap_eV": 1.27, "growth_for_these_energies": {"chemical_potentials_from_elements_at_0_K_eV": {"Li": -0.99, "Zn": 0.0}, "in_equilibrium_with": ["the phases into which the crystal would decompose, in its place", "elemental Sn", "elemental Zn", "solid ZnSnN₂ from the Materials Project", "solid LiZnN from the Materials Project"]}, "unpaired_electrons": {"0": 1, "-1": 0}}, "ground_state": {"method": "r²SCAN", "program": "our DFT code", "energy_above_hull_meV_per_atom": 21, "magnetic_order": "none"}, "notes_on_the_results": {"notes": ["Aligned by the mean electrostatic potential, HSE06's valence-band top lies 0.69 eV below r²SCAN's, and its conduction-band bottom 0.24 eV above r²SCAN's, whose gap is 1.63 eV with the supercell's settings. These values leave out spin–orbit coupling, which hardly changes the ground state's gap. Unless it is said below, a deep level stays put while those edges move, so its depth changes by that edge's shift.", "At the level (0/−1) the hole is localised on a single N (one with 1 Li, 1 Si, 1 Sn and 1 Zn neighbours), though it is at the point of spreading. Its energy is taken from the orbital that it empties, in the distorted cell with that orbital filled, since r²SCAN would spread it out, and moves with the valence-band top from r²SCAN to HSE06. In our tests holes that spread this far over their neighbours came out 0.2 to 0.3 eV too deep in a cell of the usual size. It isn't known whether the defect can turn positive, since no starting structure put a second hole into the first one's distortion.", "At a charge of −1, it has 4 N at 2.04 to 2.08 Å, where Zn had 4 N at 2.02 to 2.05 Å. At a charge of 0 the defect has the localised hole. 48% of its orbital is on one N, with 17% in all on two more N nearby. The first N's bond to Si, of 1.73 Å, lengthens by 0.06 Å, its bond to Zn, of 2.03 Å, lengthens by 0.06 Å, its bond to Sn, of 2.05 Å, lengthens by 0.05 Å, and its bond to Li, of 2.08 Å, lengthens by 0.30 Å.", "At a charge of +1 it or the atoms near it can rearrange, but the best such structure that was found misses being stable by 0.57 eV where it comes nearest: it has 4 N at 1.94 to 1.98 Å, where Zn had 4 N at 2.02 to 2.05 Å, and lies 0.3 Å off the site, and 2 N atoms have moved 0.8 to 0.9 Å off their sites, and two N have formed a bond of 1.60 Å.", "By these energies the crystal can't form from N₂ at 1000 K and 1 bar (−1.03 eV for N), so, of the growths that its competing phases allow, the one that needs the least of that gas is taken, whether or not it is the best. These energies put the crystal 21 meV per atom above its competing phases of other formulas, which is within the functional's error, so it is taken as level with them, which narrows the chemical potentials' range or fixes them.", "The following capture's numbers are only for information, and aren't settled, since the carrier is loosely trapped, and in GaN such a one's emission came out 0.8 eV too low. At a charge of 0 the defect can capture an electron from the conduction-band bottom, which frees 2.11 eV. The atoms then move, by 2.0 amu^½ Å in mass-weighted distance, and give 0.81 eV to phonons, so the emission peaks at 1.30 eV. Of that relaxation, 0.19 eV is the correction for the cell's size, mostly for the ions' polarisation beyond it. The motion and its forces are only those within the cell. By the forces that set off that motion, the phonons' mean energy is 64 meV, and so the Huang–Rhys factor is 13. That makes the band 0.53 eV wide at half its height in the cold, and 0.58 eV at 300 K. The two states' parabolas cross 0.52 eV up, which is the classical barrier to capture without light. Any error in HSE06's gap passes into these energies.", "Only the nearest neighbours are listed, so longer bonds may be left out. HSE06 often makes so wide a gap too narrow, by a few tenths of an eV or, in the widest, by over 2 eV, so levels may lie further from one edge or both than is given, and one just inside the true gap may be missed. The edges' error also passes into the formation energies of charged states, and of those with a shallow or localised carrier."]}, "run_times": {"this_property": ["Our DFT code, r²SCAN single point (16 atoms, 48 k-points): 18 s on 4 vCPUs (Intel Xeon Platinum 8124M).", "Our DFT code, HSE06 single point (16 atoms, 54 k-points): 41 s on 16 vCPUs (AMD EPYC).", "Our DFT code, r²SCAN single point with band energies (16 atoms, 108 k-points, bands at 4 k-points): 18 s on 4 vCPUs (AMD EPYC).", "Our DFT code, r²SCAN DFPT Γ-point phonons, permittivity and Born charges with their ground state (16 atoms, 96 k-points, further k-points of its own for the field's response): 69 s on 16 vCPUs (AMD EPYC).", "pydefect, finite-size charge corrections, 12 runs: 2 to 3 s each on 4 vCPUs (AMD EPYC), summing to 26 s.", "Its runs, timed or not, include those on the perfect crystal, and any on an element, but not those behind its hull of competing phases."]}}